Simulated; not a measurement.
{"material": "P4/nmm ZrSiS(001) on Pm-3m HoHg(110)", "family": "joints between two conductors", "design": {"substrate": "HoHg", "film": "ZrSiS", "fit": 1}, "method": "One abrupt interface between two stoichiometric slabs in vacuum, at 0 K, with the film strained to the substrate. Indices are on the axes of each space group's standard setting. Each crystal was relaxed beforehand in r²SCAN+rVV10 in VASP. The learned potential PET-MAD ranked its faces and endings, and with D3 chose the arrangement, and but for magnetic metals and some other magnets set the film's thinning and inner displacements and each slab's far face, which DFT holds as they are. r²SCAN+rVV10 in our DFT code (PAW, 480 eV, dipole correction) relaxed up to 6 Å on each side of the interface, and the same atoms of each slab alone, for up to three pairs of endings. The values are those of the pair with the highest work of separation less the cost of its two cuts, which is the potential's less what the bare slabs gain in DFT.", "check_against_measurements": {"summary": "The works were compared with published values for 30 pairs. The 6 pairs of solid elements, whose values rest on estimated surface energies, were 0.27 J/m² off (root mean square), but the 24 of a metal on a carbide, nitride or boride, mostly measured as liquid drops and then raised by 28% (the median by which the solid metals' calculated surface energies exceed their liquids' measured surface tensions), were 1.3 J/m² too high on average, and their differences hardly beat predicting none (1.15 against 1.26 J/m²). The work functions of 41 faces, nearly all of elements, were 0.31 eV off, and 0.11 eV too low on average. Works between other compounds, and the distance, are unchecked. About a fifth of the library was added after this comparison: most of its magnets, ordered alloys and semimetals, every crystal of over 24 atoms, and those with Pr, Nd or a noble gas.", "properties": {"work of separation": {"bar": "missed, with an error in a change of 1.18 J/m², against a bar of 0.45 and 1.44 for predicting no change", "least_change_taken_as_resolved": "1.45 J/m²"}, "contact potential": {"bar": "missed, with an error in a change of 0.41 eV, against a bar of 0.30 and 0.82 for predicting no change", "least_change_taken_as_resolved": "0.45 eV"}}}, "known_limit": "Where our DFT code holds a lanthanide's 4f shell in the core, it uses pslibrary's PAW files with an added f projector. That projector was set by agreement with VASP, so a repeat in VASP isn't wholly independent.", "warnings": ["The 4f electrons of Ho are held in the core, as for a trivalent atom, by pslibrary's PAW files with an added f projector that was set by agreement with VASP.", "Nothing tests how far the two crystals would react in time, or whether this interface could be grown. Other faces, endings or oxygen contents can give very different values."], "caution": "Some of these results are doubtful; see the notes after them.", "substrate": {"formula": "HoHg", "space_group": "Pm-3m", "lattice_lengths_A": [3.66, 3.66, 3.66], "face": "(110)", "cells_in_the_ending": 1, "outer_planes_before_relaxing": "HoHg, HoHg at 2.6 Å", "on_the_relaxed_bare_face": "each element's outermost atom lies at a depth of 0.0 Å for Ho and 0.1 Å for Hg", "bare_work_function_eV": 3.8}, "film": {"formula": "ZrSiS", "space_group": "P4/nmm", "lattice_lengths_A": [3.544, 3.544, 8.116], "face": "(001)", "cells_in_the_ending": 1, "outer_planes_before_relaxing": "S, Zr at 0.9 Å", "on_the_relaxed_bare_face": "each element's outermost atom lies at a depth of 0.0 Å for S, 1.0 Å for Zr and 3.1 Å for Si", "note": "The lattice lengths are the unstrained crystal's, and the bare levels the strained film's.", "bare_work_function_eV": 4.82}, "fit": "3 cells of ZrSiS(001) on 2 of HoHg(110), with [100] along [001], in 37.9 Å² and 56 atoms; the film is strained by +3.3% and −2.6% in the plane and +0.0% along its normal", "values": {"work_of_separation_J_per_m2": 1.5, "shortest_distance_across_A": 2.61, "contact_potential_eV": 1.03}, "standard_errors": {}, "definitions": {"work_of_separation_J_per_m2": "The energy to part the interface into two relaxed slabs, with the film still strained.", "shortest_distance_across_A": "The shortest distance between an atom of the substrate and one of the film.", "contact_potential_eV": "The film's work function less the substrate's, on the bare faces that join."}, "search": ["the learned potential PET-MAD, with D3's dispersion, relaxed 32 placings, and has a work of separation of 1.71 J/m² for this one", "HoHg ends, before relaxing and in one cell of its face, in HoHg, HoHg at 2.6 Å", "ZrSiS ends, before relaxing and in one cell of its face, in S, Zr at 0.9 Å", "the potential has no spin, and was given Y in place of Ho"], "other_endings": [], "bonding": "shortest distance across 2.61 Å (S–Ho, the film's atom first); contacts within 1.17 times their covalent radii and 0.7 Å of both atoms' shortest: S–Ho 7.9 per nm² at 2.61–2.78 Å", "structure": {"cell_A": [[3.66, 0.0, 0.0], [0.0, 10.352, 0.0], [0.0, 0.0, 40.32]], "symbols": "Ho Hg Ho Hg Ho Hg Ho Hg Ho Hg Ho Hg Ho Hg Ho Hg Ho Hg Ho Hg S Zr Si Si Zr S S Zr Si Si Zr S S Zr Si Si Zr S S Zr Si Si Zr S S Zr Si Si Zr S S Zr Si Si Zr S", "substrate_atoms": 20, "positions_from_the_learned_potential_A": [[3.66, 10.34, 6.52], [1.83, 2.58, 6.51], [0.0, 2.58, 9.16], [1.83, 10.35, 9.13], [0.0, 0.0, 11.79], [1.83, 2.59, 11.79], [3.66, 2.63, 14.4], [1.83, 0.02, 14.37], [3.65, 0.03, 17.04], [1.82, 2.55, 16.87], [3.66, 5.17, 6.52], [1.83, 7.76, 6.51], [0.0, 7.76, 9.16], [1.83, 5.17, 9.13], [0.0, 5.18, 11.79], [1.83, 7.76, 11.79], [3.66, 7.74, 14.4], [1.83, 5.19, 14.57], [3.66, 5.21, 17.33], [1.82, 7.87, 16.87], [1.83, 8.66, 33.81], [0.0, 6.93, 32.87], [3.66, 8.66, 30.7], [1.83, 6.93, 30.72], [1.83, 8.66, 28.55], [0.0, 6.93, 27.67], [1.83, 8.66, 25.69], [0.0, 6.93, 24.81], [3.66, 8.65, 22.63], [1.83, 6.93, 22.66], [1.83, 8.63, 20.49], [0.0, 6.89, 19.49], [1.83, 5.21, 33.81], [0.0, 3.48, 32.87], [3.66, 5.21, 30.7], [1.83, 3.48, 30.72], [1.83, 5.21, 28.55], [0.0, 3.48, 27.67], [1.83, 5.21, 25.69], [0.0, 3.48, 24.81], [3.66, 5.2, 22.65], [1.83, 3.48, 22.66], [1.83, 5.21, 20.52], [0.0, 3.52, 19.49], [1.83, 1.76, 33.81], [0.0, 0.03, 32.87], [3.66, 1.76, 30.7], [1.83, 0.03, 30.72], [1.83, 1.75, 28.55], [0.0, 0.03, 27.67], [1.83, 1.75, 25.69], [0.0, 0.03, 24.81], [0.0, 1.76, 22.63], [1.83, 0.03, 22.65], [1.83, 1.78, 20.49], [0.0, 0.03, 19.63]], "relaxed_positions_A": [[3.66, 10.34, 6.52], [1.83, 2.58, 6.51], [0.0, 2.58, 9.16], [1.83, 10.35, 9.13], [0.0, 0.0, 11.79], [1.83, 2.59, 11.79], [3.66, 2.63, 14.38], [1.83, 0.01, 14.35], [3.66, 0.01, 16.95], [1.83, 2.56, 16.8], [3.66, 5.17, 6.52], [1.83, 7.76, 6.51], [0.0, 7.76, 9.16], [1.83, 5.17, 9.13], [0.0, 5.18, 11.79], [1.83, 7.76, 11.79], [3.66, 7.74, 14.38], [1.83, 5.19, 14.57], [3.66, 5.19, 17.27], [1.83, 7.83, 16.8], [1.83, 8.65, 33.85], [0.0, 6.93, 32.91], [3.66, 8.65, 30.73], [1.83, 6.93, 30.76], [1.83, 8.65, 28.59], [-0.0, 6.93, 27.71], [1.83, 8.65, 25.72], [-0.0, 6.93, 24.84], [3.66, 8.64, 22.63], [1.83, 6.93, 22.67], [1.83, 8.62, 20.47], [-0.0, 6.85, 19.5], [1.83, 5.2, 33.85], [0.0, 3.48, 32.91], [3.66, 5.2, 30.73], [1.83, 3.48, 30.76], [1.83, 5.2, 28.59], [-0.0, 3.48, 27.71], [1.83, 5.2, 25.72], [-0.0, 3.47, 24.84], [3.66, 5.2, 22.67], [1.83, 3.47, 22.67], [1.83, 5.2, 20.55], [-0.0, 3.55, 19.51], [1.83, 1.75, 33.85], [0.0, 0.03, 32.91], [3.66, 1.75, 30.73], [1.83, 0.02, 30.76], [1.83, 1.75, 28.59], [-0.0, 0.02, 27.71], [1.83, 1.75, 25.72], [-0.0, 0.02, 24.84], [-0.0, 1.76, 22.63], [1.83, 0.02, 22.64], [1.83, 1.78, 20.47], [-0.0, 0.02, 19.56]], "largest_force_eV_per_A": 0.019}, "notes_on_the_results": {"warnings": ["ZrSiS has few states at its Fermi level, which its faces, strain or doping can therefore move, and it's calculated without spin–orbit coupling."]}, "run_times": ["structure search with the learned potential PET-MAD and D3 (56 atoms): 72 s on 16 vCPUs (AMD EPYC).", "r²SCAN+rVV10 relaxation of a slab in our DFT code, 3 runs (20 to 56 atoms): 24 to 91 s each on 16 vCPUs (AMD EPYC).", "r²SCAN+rVV10 single point of a slab in our DFT code, 3 runs (20 to 56 atoms): 70 to 291 s each on 16 vCPUs (AMD EPYC)."]}